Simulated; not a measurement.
{"formula": "PbNi2ScO6", "space_group": "R3", "property": "band gap", "method": {"name": "HSE06, without phonons or spin–orbit coupling", "program": "dft", "known_error": "In our tests HSE06 and r²SCAN disagreed on which magnets are half-metals, as on Co₂MnSi and Co₂FeSi, and we have no test of one spin's gap against measurement."}, "notes": ["HSE06 exaggerates a metal's splitting of the spins, and can make a half-metal of one that really has no such gap, or no moments.", "The calculation keeps the crystal's symmetry, so it could miss a gap that needs orbitals or charges to order, or atoms to pair.", "The remaining notes are on the crystal's structure and ground state.", "r²SCAN+U can choose the wrong magnetic order, or give one to a crystal that really has none."], "caution": "The crystal's structure or ground state is in some doubt; see the notes after the results.", "values": {"band_gap_eV": 0.0, "gap_of_one_spin_eV": 3.29, "sizes_of_the_largest_moments_within_atomic_spheres_μB": {"Ni": 1.47}}, "structure": {"cell": {"a": 5.246, "c": 13.886}, "sites": [["Pb", "3a", 0, 0, 0], ["Ni", "3a", 0, 0, 0.209], ["Ni", "3a", 0, 0, 0.7119], ["Sc", "3a", 0, 0, 0.5022], ["O", "9b", 0.0445, 0.6929, 0.7828], ["O", "9b", 0.0591, 0.3566, 0.2809]], "relaxed_in": "r²SCAN+U (U = 2.4 eV on Ni)", "starting_structure": "a calculated one from the Alexandria database"}, "ground_state": {"method": "r²SCAN+U", "program": "dft", "energy_above_hull_meV_per_atom": 56, "band_gap_eV": 0.0, "band_gap_with_spin_orbit_eV": 0.0, "magnetic_order": "ferromagnetic"}, "notes_on_the_results": {"notes": ["It is a half-metal in HSE06: the minority spin has a gap of 3.29 eV, with the Fermi level about 1.4 eV above the gap's lower edge.", "In r²SCAN+U it is a half-metal too.", "The remaining notes are on the crystal's structure and ground state.", "The gap depends on the magnetic order: on the k-points of the final runs in r²SCAN+U, an order with opposed spins at +13.1 meV per Ni has a gap of about 0.5 eV, where the given order has none.", "The Ni ions lie on a symmetry axis and, by a rough count from the net moment, may have their d level partly filled, and no run started from a Jahn–Teller distortion that alternates from ion to ion. So r²SCAN+U could have missed a gap that needs such a distortion, or an order of the orbitals or charges.", "The crystal comes out as a metal with its U, which suits insulators: a U favours moments, and an order of charges or orbitals that would open a gap can be missed."]}, "run_times": {"this_property": ["HSE06 single point with band energies, 2 runs (10 atoms, 5×5×5 k-mesh, bands at 7 k-points, spin-polarised): 35 to 47 s each on 16 vCPUs (AMD EPYC).", "PBEsol+U single point, 2 runs (10 atoms, 3×3×3 k-mesh, spin-polarised): 4 s each on 4 vCPUs (AMD EPYC).", "PBEsol+U search for the lowest filling of the orbitals (10 atoms, 3×3×3 k-mesh, spin-polarised, light settings): 7 s on 4 vCPUs (AMD EPYC).", "Together these used 23 vCPU-minutes."]}}